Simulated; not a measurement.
{"formula": "K3Bi2ScTe6", "space_group": "C2/m", "property": "relaxed structure and formation energy", "method": {"name": "r²SCAN+rVV10", "program": "dft"}, "notes": ["A learned potential took the relaxation's first steps, and DFT finished it. No distortion of lower symmetry was looked for, except any that an order of spins or orbitals brings, so the crystal may be unstable against one.", "The values with spin–orbit coupling rest on a further run, with no atom moved. All the others leave it out. In our tests on four compounds of Pb, formation energies lay 0.12 eV per atom below measured enthalpies on average without the coupling, and 0.03 below with it.", "The hull is built from a list of measured and predicted phases of these elements, in the same method. Most of those were relaxed by a learned potential and then loosely by DFT, which in a few left the potential's cell as it was.", "In our tests the cohesive energies of 22 transition metals missed by 0.4 eV per atom on average, and a compound carries its elements' errors in proportion.", "Without spin–orbit coupling, which lowers free atoms of Tl, Pb, Bi and Po, the cohesive energy is too high.", "A label such as K1 counts that element's sites, in the structure's order.", "The formation energy is relative to bcc K, rhombohedral Bi, hcp Sc (ferromagnetic in r²SCAN+rVV10, unlike the real metal; the moments lower that metal by about 40 meV per Sc atom) and trigonal Te.", "Our list of phases has no other structure of this formula, so none was compared.", "Without spin–orbit coupling, the gap in r²SCAN+rVV10 of a compound of Pb, Bi or Po can be far wider than the real one, as it is in PbTe and Bi₂Te₃.", "With spin–orbit coupling a gap in r²SCAN+rVV10 is usually too narrow, so it needn't be nearer the real one than the gap without."], "values": {"formation_energy_eV_per_atom": -0.978, "energy_above_hull_meV_per_atom": 3, "cohesive_energy_eV_per_atom": 3.24, "band_gap_eV": 1.91, "gap_is_direct": false, "least_direct_gap_eV": 1.99, "density_g_per_cm3": 5.33, "volume_Å3_per_atom": 34.95, "magnetic_order": "none", "formation_energy_with_spin_orbit_eV_per_atom": -0.931, "band_gap_with_spin_orbit_eV": 1.2, "least_direct_gap_with_spin_orbit_eV": 1.41, "dimensions_of_bonding": 3, "is_polar": false, "nearest_neighbours_Å": {"Sc–Te": 2.97, "Bi–Te": 3.14, "K–Te": 3.45}, "neighbours": {"K1": "6 Te (4 at 3.45 and 2 at 3.58 Å) [KTe₆ octahedron, angles 76 to 104°]", "K2": "6 Te (2 at 3.46, 2 at 3.50 and 2 at 3.53 Å) [KTe₆ octahedron, angles 75 to 103°]", "Bi": "6 Te at 3.14 Å [BiTe₆ octahedron, angles 83 to 94°]", "Sc": "6 Te (4 at 2.97 and 2 at 2.99 Å) [ScTe₆ octahedron]", "Te1": "1 Sc at 2.99 Å, 2 Bi at 3.14 Å and 3 K (2 at 3.50 and 1 at 3.58 Å)", "Te2": "1 Sc at 2.97 Å, 2 Bi at 3.14 Å and 3 K (1 at 3.45, 1 at 3.46 and 1 at 3.53 Å)"}, "lowest_mixture_of_other_formulas": [{"formula": "KBiTe2", "space_group": "R-3m", "share_of_atoms": 0.667, "formation_energy_eV_per_atom": -0.729, "structure_is_by_analogy": true}, {"formula": "KScTe2", "space_group": "R-3m", "share_of_atoms": 0.333, "formation_energy_eV_per_atom": -1.485, "structure_is_by_analogy": true}], "energy_above_that_mixture_meV_per_atom": 3}, "structure": {"cell": {"a": 7.733, "b": 13.391, "c": 8.5, "beta": 107.66}, "sites": [["K", "2a", 0, 0, 0], ["K", "4g", 0, 0.3263, 0], ["Bi", "4h", 0, 0.1656, 0.5], ["Sc", "2d", 0, 0.5, 0.5], ["Te", "4i", 0.2536, 0, 0.7108], ["Te", "8j", 0.2276, 0.3414, 0.7079]], "relaxed_in": "r²SCAN+rVV10", "before_relaxation": {"source": "a calculated one from the Alexandria database", "space_group": "C2/m", "cell": {"a": 7.818, "b": 13.544, "c": 8.638, "beta": 107.6}, "sites": [["K", "2a", 0, 0, 0], ["K", "4g", 0, 0.3266, 0], ["Bi", "4h", 0, 0.1658, 0.5], ["Sc", "2d", 0, 0.5, 0.5], ["Te", "4i", 0.2533, 0, 0.7067], ["Te", "8j", 0.2261, 0.3419, 0.7046]]}}, "notes_on_the_results": {"notes": ["Through its 6 Te, Bi shares edges with 3 Bi and 3 Sc. Through its 6 Te, Sc shares edges with 6 Bi. That count leaves out K.", "No moments survive from a start with parallel spins.", "The band gap is indirect, from the zone-boundary point k = (0, 1, 0) to the zone-boundary point k = (0, 0, 0.5). The least direct gap lies at the zone-boundary point k = (0.5, 0.5, 0). Here k is in the reciprocal axes of the conventional cell."], "on_the_method": {"known_error": "On compounds with a large volume per atom in our tests, it missed measured formation enthalpies by 0.06 eV per atom and volumes by 1.7% on average. Its competing phases and elements may have used any of our builds. Put on one zero, their energies agreed within 0.13 meV per atom in nine of ten, but about one magnetic run in fifty ended in another state."}}, "run_times": {"relaxation_and_ground_state": ["The learned potential PET-MAD, first guess at the structure, which DFT may not use (12 atoms): 12 s on 4 vCPUs (AMD EPYC).", "r²SCAN+rVV10 single point, 2 runs (12 atoms): 13 s (18 k-points) and 34 s (3×3×3 k-mesh, spin-polarised) on 4 vCPUs (Intel Xeon).", "r²SCAN+rVV10 single point (12 atoms, 100 k-points): 17 s on 16 vCPUs (Intel Xeon).", "r²SCAN+rVV10 relaxation (12 atoms, 3×3×3 k-mesh, 6 steps): 13 s on 16 vCPUs (Intel Xeon).", "r²SCAN+rVV10 single point with band energies, 2 runs (12 atoms, 3×3×3 k-mesh): 10 s (bands at 81 k-points) and 10 s (bands at 53 k-points) on 16 vCPUs.", "r²SCAN+rVV10+SOC single point with band energies, 2 runs (12 atoms, 18 k-points): 10 s (with a search for the band edges over many further k-points) and 26 s (bands at 9 k-points) on 16 vCPUs.", "Together these used 27 vCPU-minutes."]}}